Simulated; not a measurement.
{"formula": "RbNa2CeBr8", "space_group": "P2/m", "property": "relaxed structure and formation energy", "method": {"name": "r²SCAN+rVV10", "program": "dft", "known_error": "On compounds with a large volume per atom in our tests, it missed measured formation enthalpies by 0.06 eV per atom and volumes by 1.7% on average. Its competing phases and elements may have used any of our builds. Put on one zero, their energies agreed within 0.13 meV per atom in nine of ten, but about one magnetic run in fifty ended in another state."}, "notes": ["A learned potential took the relaxation's first steps, and DFT finished it. No distortion of lower symmetry was looked for, except any that an order of spins or orbitals brings, so the crystal may be unstable against one.", "The hull is built from a list of measured and predicted phases of these elements, in the same method. Most of those were relaxed by a learned potential and then loosely by DFT, which in a few left the potential's cell as it was.", "The states at the Fermi level are averaged over about 0.1 eV.", "A label such as Br1 counts that element's sites, in the structure's order.", "The formation energy is relative to bcc Rb, bcc Na, fcc Ce and solid Br₂.", "Our list of phases has no other structure of this formula, so none was compared.", "r²SCAN leaves the 4f electron of trivalent Ce at the Fermi level, which can make an insulator a metal. A partly filled 4f shell has several states in r²SCAN, and a calculation can end in one that is up to 0.1 eV per atom above the lowest."], "caution": "Some of these results are doubtful; see the notes after them.", "structure": {"cell": {"a": 6.056, "b": 9.749, "c": 7.015, "beta": 91.45}, "sites": [["Rb", "1a", 0, 0, 0], ["Na", "2l", 0.5, 0.2667, 0.5], ["Ce", "1b", 0, 0.5, 0], ["Br", "2m", 0.2473, 0, 0.4832], ["Br", "2n", 0.2491, 0.5, 0.3382], ["Br", "4o", 0.251, 0.2905, 0.8476]], "relaxed_in": "r²SCAN+rVV10", "before_relaxation": {"source": "a calculated one from the Alexandria database", "space_group": "P2/m", "cell": {"a": 6.179, "b": 9.92, "c": 7.257, "beta": 91.17}, "sites": [["Rb", "1a", 0, 0, 0], ["Na", "2l", 0.5, 0.2695, 0.5], ["Ce", "1b", 0, 0.5, 0], ["Br", "2m", 0.2489, 0, 0.4833], ["Br", "2n", 0.2483, 0.5, 0.3281], ["Br", "4o", 0.2478, 0.2933, 0.8491]]}}, "values": {"formation_energy_eV_per_atom": -1.612, "energy_above_hull_meV_per_atom": 76, "cohesive_energy_eV_per_atom": 3.22, "band_gap_eV": 0.0, "states_at_fermi_level_per_eV_per_atom": 0.05, "unenhanced_sommerfeld_coefficient_mJ_per_K2_per_mol_of_atoms": 0.12, "density_g_per_cm3": 3.65, "volume_Å3_per_atom": 34.51, "magnetic_order": "none", "dimensions_of_bonding": 3, "is_polar": false, "nearest_neighbours_Å": {"Ce–Br": 2.78, "Na–Br": 2.91, "Br–Br": 3.01, "Rb–Br": 3.4}, "neighbours": {"Rb": "8 Br (4 at 3.40, 2 at 3.67 and 2 at 3.96 Å)", "Na": "6 Br (2 at 2.91, 2 at 2.95 and 2 at 3.02 Å)", "Ce": "6 Br at 2.78 Å [CeBr₆ octahedron, angles 85 to 95°]", "Br1": "2 Br at 3.01 and 3.06 Å, 2 Na at 3.02 Å and 2 Rb at 3.67 and 3.96 Å", "Br2": "1 Ce at 2.78 Å and 2 Na at 2.95 Å", "Br3": "1 Ce at 2.78 Å, 1 Na at 2.91 Å and 1 Rb at 3.40 Å"}, "lowest_mixture_of_other_formulas": [{"formula": "Rb2CeBr6", "space_group": "P2_1/c", "share_of_atoms": 0.375, "formation_energy_eV_per_atom": -1.926, "structure_is_from": "Alexandria"}, {"formula": "NaBr", "space_group": "Fm-3m", "share_of_atoms": 0.333, "formation_energy_eV_per_atom": -1.8, "structure_is_from": "the Materials Project"}, {"formula": "CeBr4", "space_group": "I4_1/a", "share_of_atoms": 0.208, "formation_energy_eV_per_atom": -1.754, "structure_is_by_analogy": true}, {"formula": "Br2", "share_of_atoms": 0.083}], "energy_above_that_mixture_meV_per_atom": 76}, "notes_on_the_results": {"notes": ["Through its 6 Br, Na shares edges with 2 Na, and corners with 4 Ce. Through its 6 Br, Ce shares corners with 8 Na. That count leaves out Rb.", "No lower state came from starting with parallel or opposed spins. The first, coarse run had moments, which died in the relaxation.", "In our runs, under 1% of the halogen-rich crystals that began from a measured structure were metals without moments. So the real crystal may distort, split its valences or take moments, and have a gap, though HSE06 seldom opened one in such a metal's own structure."]}, "run_times": {"relaxation_and_ground_state": ["The learned potential PET-MAD, first guess at the structure, which DFT may not use (12 atoms): 13 s on 4 vCPUs (AMD EPYC).", "r²SCAN+rVV10 single point, 3 runs (12 atoms): from 20 s (72 k-points, light settings) to 38 s (24 k-points, spin-polarised) on 4 vCPUs (Intel Xeon), summing to 87 s.", "r²SCAN+rVV10 single point, 8 runs: from 4 s (12 atoms, 72 k-points, spin-polarised, light settings) to 30 s (24 atoms, 42 k-points, spin-polarised, light settings) on 16 vCPUs, summing to 2.4 min.", "r²SCAN+rVV10 relaxation, 2 runs (12 atoms, 90 k-points, spin-polarised, 8 steps): 30 to 42 s each on 16 vCPUs (Intel Xeon).", "r²SCAN+rVV10 single point with band energies (12 atoms, 120 k-points, bands at 186 k-points): 26 s on 16 vCPUs (Intel Xeon).", "Together these used 71 vCPU-minutes."]}}